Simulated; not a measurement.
{"formula": "PtAg", "space_group": "P-6m2", "property": "plasma frequency and Fermi velocity", "method": {"name": "r²SCAN", "program": "The DFT code and BoltzTraP2 26.3.1", "known_error": "In our tests on 28 metals, its plasma frequencies missed the measured ones by 13% in the median and were mostly too high, most of all in the magnets Fe and FeSn, at 1.7 and 2.6 times the measured."}, "notes": ["BoltzTraP2 interpolated the bands from 448 irreducible k-points. The sums over the Fermi surface are at 300 K, without spin–orbit coupling. The plasma frequency is Drude's, unscreened. All electrons are taken to have one mean free path λ, which isn't calculated. Correlations that make electrons heavier are left out."], "structure": {"cell": {"a": 2.783, "c": 4.788}, "sites": [["Pt", "1a", 0, 0, 0], ["Ag", "1d", "1/3", "2/3", 0.5]], "relaxed_in": "r²SCAN", "starting_structure": "a calculated one from the Materials Project"}, "values": {"plasma_frequency_eV": 7.25, "rms_fermi_velocity_1e5_m_per_s": 9.12, "resistivity_times_mean_free_path_1e-16_ohm_m2": 8.61, "lowest_plasma_frequency_eV": 5.78, "highest_plasma_frequency_eV": 7.88, "resistivity_times_mean_free_path_along_best_axis_1e-16_ohm_m2": 7.27, "resistivity_times_mean_free_path_along_worst_axis_1e-16_ohm_m2": 13.6}, "ground_state": {"method": "r²SCAN", "program": "dft", "energy_above_hull_meV_per_atom": 11, "magnetic_order": "none"}, "notes_on_the_results": {"notes": ["The plasma frequency is 7.88 eV in the ab plane and 5.78 along c, with a root mean square of 7.25. On their own k-mesh, these sums have 0.39 states per eV and atom at the Fermi level.", "The resistivity times λ is 7.27 × 10⁻¹⁶ Ω m² in the ab plane and 13.6 along c, with a harmonic mean of 8.61.", "The remaining notes are on the crystal's structure and ground state.", "The crystal lies 11 meV per atom above another structure of this formula, one from the Materials Project in space group R-3m."]}, "run_times": {"this_property": ["r²SCAN single point with band energies, 3 runs (2 atoms, 1,568 k-points): from 8 s (bands at 448 k-points) to 17 s (bands at 320 k-points) on 4 vCPUs (AMD EPYC), summing to 35 s.", "BoltzTraP2, band interpolation and Boltzmann transport, 2 runs (2 atoms, 3 bands): 8 s (198 irreducible k-points) and 9 s (448 irreducible k-points) on 4 vCPUs (AMD EPYC).", "Together these used 3.5 vCPU-minutes."]}}